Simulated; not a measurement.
{"formula": "Fr2CuAmBr6", "space_group": "Fm-3m", "property": "relaxed structure and formation energy", "method": {"name": "r²SCAN+rVV10", "program": "dft", "known_error": "On compounds of Pa to Cm in our tests, with or without rVV10, it missed over 50 measured formation enthalpies by 0.07 to 0.08 eV per atom and 147 volumes by 2.2% on average."}, "notes": ["DFT took every step of the relaxation. No distortion of lower symmetry was looked for, except any that an order of spins or orbitals brings, so the crystal may be unstable against one.", "The values with spin–orbit coupling rest on a further run, with no atom moved and the spins started along c. All the others leave it out. With Pa to Cm we haven't tested the coupling's effect on the formation energy against measurement, and it can differ much between functionals and between programs.", "The hull is built from a list of measured and predicted phases of these elements, in the same method. Most of those were relaxed by a learned potential and then loosely by DFT, which in a few left the potential's cell as it was.", "The density takes Am's mass number as 243.", "The states at the Fermi level are averaged over about 0.1 eV.", "Our list of phases has no other structure of this formula, so none was compared.", "Nearly all the compounds of Am and Fr from which the hull is built are copies of like elements' compounds, so a missing competing phase is likelier than usual.", "r²SCAN binds monovalent Cu in halides too weakly against divalent Cu and the metal, by 0.3 to 0.5 eV for each Cu atom in our tests against measurement. So it makes the real CuCl, CuBr and CuI unstable, and halides with less Cu too stable.", "A partly filled 5f shell has several states in r²SCAN, and a calculation can end in one that is up to 0.1 eV per atom above the lowest, with another gap and another ranking of the magnetic orders. In our tests, r²SCAN's volumes for metals with moments on americium ran from 4 to 15% too large. In our tests against measurement, r²SCAN bound trivalent americium too weakly, by about 0.8 eV for each Am atom, and tetravalent by 0.4. So it can make americium divalent where it really isn't.", "The moments on americium are the spins alone, without the orbital moment. In trivalent americium, the usual kind, the orbital moment cancels the spin, so americium may really have no moment.", "Francium and americium have no stable isotopes, so this crystal is radioactive.", "DFT can miss strong correlation in the 5f bands of americium, so the real states at the Fermi level may be quite different.", "Without a U, r²SCAN+rVV10 can turn an insulating oxide or halide with moments into a metal.", "r²SCAN+rVV10 can give a metal moments that are too large, or that the real one lacks, and can choose the wrong order."], "caution": "Some of these results are doubtful; see the notes after them.", "values": {"formation_energy_eV_per_atom": -1.64, "energy_above_hull_meV_per_atom": 3, "band_gap_eV": 0.0, "states_at_fermi_level_per_eV_per_atom": 0.41, "unenhanced_sommerfeld_coefficient_mJ_per_K2_per_mol_of_atoms": 0.96, "density_g_per_cm3": 6.11, "volume_Å3_per_atom": 33.47, "magnetic_order": "ferromagnetic", "kind_of_order_is_decided_in_this_method": true, "net_moment_μB_per_formula_unit": 6.0, "formation_energy_with_spin_orbit_eV_per_atom": -1.643, "band_gap_with_spin_orbit_eV": 0.0, "states_at_fermi_level_with_spin_orbit_per_eV_per_atom": 0.41, "dimensions_of_bonding": 3, "is_polar": false, "nearest_neighbours_Å": {"Cu–Br": 2.64, "Am–Br": 2.87, "Fr–Br": 3.9}, "neighbours": {"Fr": "12 Br at 3.90 Å [FrBr₁₂ cuboctahedron]", "Cu": "6 Br at 2.64 Å [CuBr₆ octahedron]", "Am": "6 Br at 2.87 Å [AmBr₆ octahedron]", "Br": "1 Cu at 2.64 Å, 1 Am at 2.87 Å and 4 Fr at 3.90 Å"}, "lowest_mixture_of_other_formulas": [{"formula": "Fr2AmBr5", "space_group": "Pnma", "share_of_atoms": 0.622, "formation_energy_eV_per_atom": -1.964, "structure_is_by_analogy": true}, {"formula": "FrCu2Br4", "space_group": "I4/m", "share_of_atoms": 0.233, "formation_energy_eV_per_atom": -0.89, "structure_is_by_analogy": true}, {"formula": "FrAm2Br7", "space_group": "Pnma", "share_of_atoms": 0.111, "formation_energy_eV_per_atom": -1.918, "structure_is_by_analogy": true}, {"formula": "Cu", "share_of_atoms": 0.033}], "energy_above_that_mixture_meV_per_atom": 3}, "structure": {"cell": {"a": 11.021}, "sites": [["Fr", "8c", 0.25, 0.25, 0.25], ["Cu", "4a", 0, 0, 0], ["Am", "4b", 0.5, 0.5, 0.5], ["Br", "24e", 0.2394, 0, 0]], "relaxed_in": "r²SCAN+rVV10", "before_relaxation": {"source": "a guess, made by putting other elements into another crystal's structure, with its cell estimated from like compounds, by learned potentials and a fit to DFT's volumes", "space_group": "Fm-3m", "cell": {"a": 11.199}, "sites": [["Fr", "8c", 0.25, 0.25, 0.25], ["Cu", "4a", 0, 0, 0], ["Am", "4b", 0.5, 0.5, 0.5], ["Br", "24e", 0.2422, 0, 0]]}}, "notes_on_the_results": {"notes": ["Through its 6 Br, Cu shares corners with 6 Am. Through its 6 Br, Am shares corners with 6 Cu. That count leaves out Fr.", "The formation energy is relative to bcc Fr (a calculated form, as the solid has never been made), fcc Cu, double hcp Am (antiferromagnetic in r²SCAN+rVV10, unlike the real metal) and solid Br₂.", "The relaxed crystal is itself among the listed phases, one built by analogy with a form of Cs₂NdCuBr₆.", "A distortion to a lower symmetry strains the crystal by up to 0.6% and shifts atoms by up to 0.02 Å, which is averaged out in the structure that is given."]}, "run_times": {"relaxation_and_ground_state": ["r²SCAN+rVV10 single point, 7 runs (10 atoms, spin-polarised): from 54 s to 1.9 min (both of those: 4×4×4 k-mesh, light settings) on 4 vCPUs (Intel Xeon), summing to 9.9 min.", "r²SCAN+rVV10 single point, 9 runs (spin-polarised): from 29 s (20 atoms, 32 k-points, light settings) to 7.2 min (40 atoms, 128 k-points) on 16 vCPUs (Intel Xeon), summing to 15 min.", "r²SCAN+rVV10 relaxation, 8 runs (spin-polarised): from 89 s (10 atoms, 7×7×7 k-mesh, 2 steps) to 52 min (20 atoms, 64 k-points, 18 steps) on 16 vCPUs (Intel Xeon), summing to 1.8 h.", "r²SCAN+rVV10 single point with band energies, 3 runs (10 atoms, 7×7×7 k-mesh, spin-polarised): from 69 s (bands at 26 k-points) to 86 s (bands at 101 k-points) on 16 vCPUs (Intel Xeon), summing to 3.9 min.", "r²SCAN+rVV10 single point with density of states (10 atoms, 4×4×4 k-mesh, 8×8×8 k-mesh for the density of states, spin-polarised): 81 s on 16 vCPUs (Intel Xeon).", "r²SCAN+rVV10+SOC single point with density of states (10 atoms, 4×4×4 k-mesh, 8×8×8 k-mesh for the density of states): 9.1 min on 16 vCPUs (Intel Xeon).", "Together these used 37 vCPU-hours."]}}